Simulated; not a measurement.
{"formula": "W5Ge3", "space_group": "I4/mcm", "property": "lattice thermal conductivity", "of": {"temperature_K": 600}, "method": {"name": "the phonons' Boltzmann equation with three-phonon, four-phonon and isotope scattering but none by electrons, and wave-like tunnelling between branches, on forces from r²SCAN", "program": "The DFT code, phono3py 4.13 and FourPhonon 1.3, with our own scripts for the force constants", "known_error": "In our test on six metals, against the lattice's part in published calculations that have the electrons' scattering, three came within 15% and three were about 2 to 4 times too high, and four carbides and nitrides that we checked for their high values were 4 to 9 times too high."}, "notes": ["The conductivity is a mean over directions, for the perfect lattice as it is at 0 K, whether or not that survives to this temperature.", "The force constants were fitted to the forces in 68 randomly displaced supercells, without the long-range forces of Born charges, which need a gap.", "In r²SCAN the crystal has no gap, or one of under 0.1 eV. Heat that electrons carry, which is most of a good metal's, is left out, and so is their scattering of phonons. In our test, InAs, InSb and black phosphorus, whose calculated gaps are under 0.1 eV, came within 13% of their measured conductivities. Cu, TiC and θ-TaN came within 15% of the lattice's part in published calculations that have that scattering, but W was 4 times as high. Al was about 2 to 3.5 times as high as published even without it. TiN, HfN, TaC and NbC, which were checked for their high values, were 4 to 9 times as high as published lattice parts.", "The strongest bonds set the cubic forces' share, which says little of a loosely held atom.", "The carriers' medians are weighted by the heat that each mode carries, and that of the free path needn't be the product of the other two. These medians follow whichever modes still carry the heat, so more scattering can raise them.", "Branches are counted from the lowest at each wavevector.", "The phonons' mesh has 450 wavevectors, and a listed mode's share of the heat is that of all its equivalent wavevectors together. The modes nearest Γ also stand for the longer waves that the mesh misses, so their shares, and those of the lowest frequencies, depend on the mesh.", "Tunnelling between branches is in the conductivity, and is left out of the shares of the heat and of the medians. Tunnelling isn't calculated again for any figure in grains, with one isotope or without four-phonon scattering.", "The grains' walls are taken to scatter every phonon.", "The heat capacity and the diffusivity too are the vibrations' alone.", "The supercells' electrons are smeared by 0.2 eV, which weakens any anomaly that comes from the Fermi surface.", "Wavevectors q are in the reciprocal axes of the conventional cell.", "The values leave out spin–orbit coupling."], "caution": "The crystal's structure or ground state is in some doubt; see the notes after the results.", "structure": {"cell": {"a": 9.822, "c": 5.012}, "sites": [["W", "4b", 0, 0.5, 0.25], ["W", "16k", 0.075, 0.2303, 0], ["Ge", "4a", 0, 0, 0.25], ["Ge", "8h", 0.1695, 0.6695, 0]], "relaxed_in": "r²SCAN", "starting_structure": "a calculated one from the Materials Project"}, "values": {"conductivity_W_per_m_K": 2.3, "conductivity_by_axis_W_per_m_K": {"a": 2.1, "b": 2.1, "c": 2.8}, "isotopically_pure_conductivity_W_per_m_K": 2.4, "conductivity_in_100_nm_grains_W_per_m_K": 2.0, "lattice_thermal_diffusivity_mm2_per_s": 0.86, "isochoric_heat_capacity_MJ_per_m3_K": 2.7, "heat_carriers": {"median_free_path_nm": 9.6, "median_speed_km_per_s": 2.3, "median_lifetime_ps": 4.8, "percent_of_heat_capacity_that_carries_half_the_heat": 1.3}, "frequency_below_which_heat_is_carried_cm-1": {"50%": 59, "90%": 208}, "percent_of_heat_by_frequency_cm-1": {"0 to 25": 7, "25 to 50": 35, "50 to 75": 18, "75 to 100": 8, "100 to 125": 10, "125 to 150": 5, "150 to 175": 2, "175 to 200": 4, "200 to 225": 6, "225 to 250": 2, "over 250": 3}, "percent_of_heat_by_branch": {"1": 16, "2": 16, "3": 26, "4": 3, "5": 3, "6": 1, "7 to 48": 37}, "modes_that_carry_the_most_heat": [{"branch": 3, "at": "q = (1/5, 0, 0)", "equivalent_wavevectors": 4, "frequency_cm-1": 34, "speed_km_per_s": 4.9, "lifetime_ps": 23, "percent_of_heat": 7.4}, {"branch": 3, "at": "q = (1/5, 0, 1/9)", "equivalent_wavevectors": 8, "frequency_cm-1": 48, "speed_km_per_s": 4.4, "lifetime_ps": 12, "percent_of_heat": 5.4}, {"branch": 3, "at": "q = (1/5, 1/5, 1/9)", "equivalent_wavevectors": 8, "frequency_cm-1": 58, "speed_km_per_s": 4.2, "lifetime_ps": 9.0, "percent_of_heat": 3.4}, {"branch": 3, "at": "q = (1/5, 1/5, 0)", "equivalent_wavevectors": 4, "frequency_cm-1": 49, "speed_km_per_s": 4.8, "lifetime_ps": 11, "percent_of_heat": 3.0}, {"branch": 1, "at": "q = (1/5, 0, 1/9)", "equivalent_wavevectors": 8, "frequency_cm-1": 25, "speed_km_per_s": 2.4, "lifetime_ps": 14, "percent_of_heat": 2.0}, {"branch": 2, "at": "q = (1/5, 0, 0)", "equivalent_wavevectors": 4, "frequency_cm-1": 18, "speed_km_per_s": 2.6, "lifetime_ps": 20, "percent_of_heat": 1.9}, {"branch": 1, "at": "q = (1/5, 0, 0)", "equivalent_wavevectors": 4, "frequency_cm-1": 16, "speed_km_per_s": 2.3, "lifetime_ps": 24, "percent_of_heat": 1.7}, {"branch": 3, "at": "q = (0, 0, 1/9)", "equivalent_wavevectors": 2, "frequency_cm-1": 36, "speed_km_per_s": 4.5, "lifetime_ps": 11, "percent_of_heat": 1.6}], "heat_capacity_weighted_anharmonic_linewidth_percent_of_frequency": 3.2, "cubic_forces_at_classical_thermal_displacements_percent_of_harmonic": 19, "four_phonon_percent_of_heat_carrying_phonons_scattering": 10, "tunnelling_percent_of_conductivity": 14}, "ground_state": {"method": "r²SCAN", "program": "dft", "energy_above_hull_meV_per_atom": 225, "magnetic_order": "none"}, "notes_on_the_results": {"notes": ["The conductivity would be 11% higher without four-phonon scattering, and 1% lower in the relaxation-time approximation.", "Our own correction for the longest sound waves, which phono3py's mesh samples poorly, gives 11% of the conductivity.", "A separate calculation of its harmonic spectrum, by frozen waves, found no imaginary mode at its own wavevectors.", "The remaining notes are on the crystal's structure and ground state.", "Learned potentials relaxed some other structures of this formula and put them higher, and DFT didn't calculate them, so one may still be lower."]}, "run_times": {"this_property": ["Drawing of randomly displaced supercells: 2 s on 4 vCPUs (AMD EPYC).", "r²SCAN single point, 72 runs: from 25 s (48 atoms, 3×3×3 k-mesh) to 4.1 min (80 atoms, 4×4×4 k-mesh) on 16 vCPUs, summing to 85 min.", "phono3py and FourPhonon, phonon Boltzmann transport with three-phonon scattering and randomly sampled four-phonon processes, after a fit of force constants to given forces (16 atoms, 450 three-phonon q-points): 2.9 min on 16 vCPUs (AMD EPYC).", "Together these used 24 vCPU-hours."]}}